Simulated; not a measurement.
{"formula": "Li2LaPuF8", "space_group": "I-4", "property": "effective masses", "method": {"name": "r²SCAN without spin–orbit coupling or phonons, as the bare bands' conductivity masses, averaged over each edge's carriers at 300 K", "program": "The DFT code and BoltzTraP2 26.3.1"}, "notes": ["A carrier's mass is the harmonic mean over directions.", "The distance to the next band is the least at one k-point, among the states within 0.1 eV of the edge.", "The masses are averaged over magnetic domains.", "A density-of-states mass is that of one band with both spins which would hold as many carriers.", "The moments are held in their order, which a real crystal may have lost at 300 K. Another order, even of nearly the same energy, can halve or double a heavy mass.", "Values are capped at 50 mₑ. A heavier mass is only rough, and the interpolation's noise can make it far too light.", "In reality an actinide's 5f bands are much changed by spin–orbit coupling and by correlation, which are left out, so the figures for any edge that is made of them are only a rough guide.", "Coordinates of k are in the reciprocal axes of the conventional cell.", "The remaining notes are on the crystal's structure and ground state.", "A partly filled 5f shell has several states in r²SCAN, and a calculation can end in one that is up to 0.1 eV per atom above the lowest, with another gap and another ranking of the magnetic orders.", "r²SCAN puts the filled 5f levels of plutonium too high and the empty ones too low, so the real gap may be much wider than r²SCAN's, as it was by 1.5 to 2 eV in our tests of three dioxides.", "The ground state's two gaps alone don't show whether spin–orbit coupling has inverted the bands.", "With spin–orbit coupling a gap in r²SCAN is usually too narrow, unless the bands are inverted, so it needn't be nearer the real one than the gap without.", "r²SCAN can choose the wrong magnetic order, or give one to a crystal that really has none."], "caution": "Some of these results are doubtful; see the notes after them.", "values": {"electron_mass_mₑ": "over 50", "electron_masses_by_direction_mₑ": {"in the ab plane": "over 50", "along c": "over 50"}, "electron_density_of_states_mass_mₑ": 34, "effective_density_of_conduction_states_at_300_K_per_cm3": 4.9e+21, "conduction_bottom_at": "zone-boundary point k = (0, 0, 1)", "distance_to_the_next_conduction_band_of_its_spin_eV": 0.13, "distance_to_the_conduction_bottom_of_the_other_spin_eV": 1.57, "hole_mass_mₑ": "over 50", "hole_masses_by_direction_mₑ": {"in the ab plane": "over 50", "along c": "over 50"}, "hole_density_of_states_mass_mₑ": 35, "effective_density_of_valence_states_at_300_K_per_cm3": 5.1e+21, "valence_top_at": "zone-boundary point k = (0.5, 0, 0.5)", "distance_to_the_next_valence_band_of_its_spin_eV": 0.32, "distance_to_the_valence_top_of_the_other_spin_eV": "over 3"}, "structure": {"cell": {"a": 5.293, "c": 11.52}, "sites": [["Li", "2a", 0, 0, 0], ["Li", "2c", 0, 0.5, 0.25], ["La", "2b", 0, 0, 0.5], ["Pu", "2d", 0, 0.5, 0.75], ["F", "8g", 0.1522, 0.2702, 0.9176], ["F", "8g", 0.1578, 0.7717, 0.3301]], "relaxed_in": "r²SCAN", "starting_structure": "a calculated one from the Alexandria database"}, "ground_state": {"method": "r²SCAN", "program": "dft", "energy_above_hull_meV_per_atom": 46, "magnetic_order": "ferromagnetic", "kind_of_order_is_decided_in_this_method": false}, "notes_on_the_results": {"notes": ["Spin–orbit coupling, which is left out, takes much of r²SCAN's gap, so the real masses may be far from these, and even several times lighter.", "The conduction band comes within 0.02 eV of its bottom at the zone-boundary point k = (0.5, 0, 0.5) too.", "Electrons, whose edge lies at the zone-boundary point k = (0, 0, 1): 2800 mₑ in the ab plane and 3900 along c, with a harmonic mean of 3100. Their band comes within 0.02 eV of that edge at the zone-boundary point k = (0.5, 0, 0.5), where the gap counts as direct. Their density-of-states mass, that of one band with both spins which would hold as many carriers as all their valleys do, is 33.8 mₑ. At the edge's own wavevector, the next band of its spin lies 0.16 eV higher. Among the states within 0.1 eV of the edge, that vertical distance falls to about 0.13 eV. The other spin's edge lies about 1.57 eV higher.", "Holes, whose edge lies at the zone-boundary point k = (0.5, 0, 0.5): 1700 mₑ in the ab plane and 13000 along c, with a harmonic mean of 2400. Their density-of-states mass, that of one band with both spins which would hold as many carriers as all their valleys do, is 34.7 mₑ. At the edge's own wavevector, the next band of its spin lies 0.34 eV lower. Among the states within 0.1 eV of the edge, that vertical distance falls to about 0.32 eV. The other spin's edge lies about 4.92 eV lower.", "The gap of these bands, 1.01 eV, is well under HSE06's, 3.71, so their edges may be other states than the real ones, or have other shapes.", "The remaining notes are on the crystal's structure and ground state.", "The ground state's moments on plutonium are the spins alone, without the orbital moments that spin–orbit coupling brings. The real moments on plutonium, and their order, may be quite different, or they may vanish.", "The magnetic order is undecided, since the lowest states are too close to rank with confidence.", "A distortion to a lower symmetry strains the crystal by up to 0.4% and shifts atoms by up to 0.03 Å, which is averaged out in the structure that is given."], "on_the_method": {"known_error": "We have no test on magnets or on bands as narrow as its electrons' and holes', whose masses depend strongly on the functional, and whose real carriers often hop as small polarons."}}, "run_times": {"this_property": ["r²SCAN single point with band energies, 5 runs (12 atoms, 245 k-points, spin-polarised): from 65 s (bands at 1 k-point) to 3.2 min (bands at 320 k-points) on 16 vCPUs (Intel Xeon), summing to 8.8 min.", "BoltzTraP2, band interpolation and Boltzmann transport (12 atoms, 5 bands, 103 irreducible k-points): 6 s on 4 vCPUs (AMD EPYC).", "Together these used 2.4 vCPU-hours."]}}